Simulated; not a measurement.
{"formula": "Y4Zn5Si6", "space_group": "Cmc2_1", "property": "plasma frequency and Fermi velocity", "method": {"name": "r²SCAN", "program": "The DFT code and BoltzTraP2 26.3.1", "known_error": "In our tests on 28 metals, its plasma frequencies missed the measured ones by 13% in the median and were mostly too high, most of all in the magnets Fe and FeSn, at 1.7 and 2.6 times the measured."}, "notes": ["BoltzTraP2 interpolated the bands from 9328 irreducible k-points. The sums over the Fermi surface are at 300 K, without spin–orbit coupling. The plasma frequency is Drude's, unscreened. All electrons are taken to have one mean free path λ, which isn't calculated. Correlations that make electrons heavier are left out."], "caution": "Some of these results are doubtful; see the notes after them.", "structure": {"cell": {"a": 4.161, "b": 18.22, "c": 15.143}, "sites": [["Y", "4a", 0, 0.0177, 0], ["Y", "4a", 0, 0.032, 0.2617], ["Y", "4a", 0, 0.1691, 0.8046], ["Y", "4a", 0, 0.1762, 0.445], ["Zn", "4a", 0, 0.1499, 0.1267], ["Zn", "4a", 0, 0.2997, 0.1248], ["Zn", "4a", 0, 0.3448, 0.7732], ["Zn", "4a", 0, 0.3508, 0.4783], ["Zn", "4a", 0, 0.4346, 0.183], ["Si", "4a", 0, 0.1142, 0.6196], ["Si", "4a", 0, 0.2197, 0.9901], ["Si", "4a", 0, 0.2244, 0.2619], ["Si", "4a", 0, 0.4319, 0.6292], ["Si", "4a", 0, 0.4334, 0.9008], ["Si", "4a", 0, 0.4424, 0.3544]], "relaxed_in": "r²SCAN", "starting_structure": "a calculated one from the Alexandria database"}, "values": {"plasma_frequency_eV": 1.29, "rms_fermi_velocity_1e5_m_per_s": 3.75, "resistivity_times_mean_free_path_1e-16_ohm_m2": 122, "lowest_plasma_frequency_eV": 0.9, "highest_plasma_frequency_eV": 1.53, "resistivity_times_mean_free_path_along_best_axis_1e-16_ohm_m2": 90.3, "resistivity_times_mean_free_path_along_worst_axis_1e-16_ohm_m2": 236}, "ground_state": {"method": "r²SCAN", "program": "dft", "energy_above_hull_meV_per_atom": 41, "magnetic_order": "none"}, "notes_on_the_results": {"notes": ["The plasma frequency is 1.53 eV along a, 1.36 along c and 0.90 along b, with a root mean square of 1.29. On their own k-mesh, these sums have 0.087 states per eV and atom at the Fermi level.", "The resistivity times λ is 90.3 × 10⁻¹⁶ Ω m² along a, 107 along c and 236 along b, with a harmonic mean of 122.", "In this method it has few carriers, whose number rests on a slight overlap of the bands, so these figures are only rough."]}, "run_times": {"this_property": ["r²SCAN single point with band energies, 25 runs (30 atoms, 96 k-points): from 25 s (bands at 44 k-points) to 5.7 min (bands at 633 k-points) on 16 vCPUs, summing to 77 min.", "BoltzTraP2, band interpolation and Boltzmann transport, 5 runs (30 atoms): from 2 s (7 bands, 44 irreducible k-points) to 10 s (8 bands, 1,265 irreducible k-points) on 4 vCPUs (Intel Xeon), summing to 20 s.", "BoltzTraP2, band interpolation and Boltzmann transport, 2 runs (30 atoms, 8 bands): 44 s (3,440 irreducible k-points) and 4.5 min (9,328 irreducible k-points) on 32 vCPUs.", "Together these used 23 vCPU-hours."]}}